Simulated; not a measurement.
{"formula": "Eu3MoO6", "space_group": "R-3", "property": "relaxed structure and formation energy", "method": {"name": "r²SCAN", "program": "dft", "known_error": "On oxides and halides in our tests, it missed measured formation enthalpies by 0.07 eV per atom and volumes by 1% on average. Its competing phases and elements may have used any of our builds. Put on one zero, their energies agreed within 0.13 meV per atom in nine of ten, but about one magnetic run in fifty ended in another state."}, "notes": ["A learned potential took the relaxation's first steps, and DFT finished it. No distortion of lower symmetry was looked for, except any that an order of spins or orbitals brings, so the crystal may be unstable against one.", "The hull is built from a list of measured and predicted phases of these elements, in the same method. Most of those were relaxed by a learned potential and then loosely by DFT, which in a few left the potential's cell as it was.", "In our tests the cohesive energies of 22 transition metals missed by 0.4 eV per atom on average, and a compound carries its elements' errors in proportion.", "A label such as Mo1 counts that element's sites, in the structure's order.", "The formation energy is relative to distorted bcc Eu (antiferromagnetic in r²SCAN), bcc Mo and O₂ molecules.", "Our list of phases has no other structure of this formula, so none was compared.", "r²SCAN can make the volume of a compound of divalent Eu 5% too small. It also binds trivalent Eu too weakly, by about 0.6 eV for each Eu atom beyond its usual error, in our test against measurement.", "r²SCAN can give a metal moments that are too large, or that the real one lacks, and can choose the wrong order."], "caution": "Some of these results are doubtful; see the notes after them.", "structure": {"cell": {"a": 9.712, "c": 11.077}, "sites": [["Eu", "18f", 0.0415, 0.2684, 0.2021], ["Mo", "3a", 0, 0, 0], ["Mo", "3b", 0, 0, 0.5], ["O", "18f", 0.0269, 0.1799, 0.8943], ["O", "18f", 0.0291, 0.1871, 0.4037]], "relaxed_in": "r²SCAN", "before_relaxation": {"source": "a guess, made by putting other elements into another crystal's structure, and relaxing or resizing it with learned potentials", "space_group": "R-3", "cell": {"a": 9.656, "c": 11.204}, "sites": [["Eu", "18f", 0.0422, 0.2684, 0.2038], ["Mo", "3a", 0, 0, 0], ["Mo", "3b", 0, 0, 0.5], ["O", "18f", 0.0275, 0.1794, 0.8939], ["O", "18f", 0.0274, 0.1896, 0.4052]]}}, "values": {"formation_energy_eV_per_atom": -2.946, "energy_above_hull_meV_per_atom": 0, "cohesive_energy_eV_per_atom": 5.87, "band_gap_eV": 0.0, "states_at_fermi_level_per_eV_per_atom": 0.87, "unenhanced_sommerfeld_coefficient_mJ_per_K2_per_mol_of_atoms": 2.06, "density_g_per_cm3": 7.13, "volume_Å3_per_atom": 15.08, "magnetic_order": "ferromagnetic", "kind_of_order_is_decided_in_this_method": true, "net_moment_μB_per_formula_unit": 21.0, "dimensions_of_bonding": 3, "is_polar": false, "nearest_neighbours_Å": {"Mo–O": 2.0, "Eu–O": 2.35}, "neighbours": {"Eu": "6 O at 2.35 to 2.50 Å", "Mo1": "6 O at 2.01 Å [MoO₆ octahedron]", "Mo2": "6 O at 2.00 Å [MoO₆ octahedron, angles 86 to 94°]", "O1": "1 Mo at 2.01 Å and 3 Eu (1 at 2.38, 1 at 2.39 and 1 at 2.40 Å)", "O2": "1 Mo at 2.00 Å and 3 Eu (1 at 2.35, 1 at 2.44 and 1 at 2.50 Å)"}, "shortest_distances_of_other_pairs_Å": {"Eu–Mo": 3.3, "Eu–Eu": 3.56}, "lowest_mixture_of_other_formulas": [{"formula": "Eu5Mo2O12", "space_group": "C2/m", "share_of_atoms": 0.443, "formation_energy_eV_per_atom": -2.928, "structure_is_from": "the Materials Project"}, {"formula": "Eu3O4", "space_group": "Pnma", "share_of_atoms": 0.303, "formation_energy_eV_per_atom": -3.175, "structure_is_from": "the Materials Project"}, {"formula": "Eu4Mo4O11", "space_group": "Pbam", "share_of_atoms": 0.253, "formation_energy_eV_per_atom": -2.605, "structure_is_from": "the Materials Project"}], "energy_above_that_mixture_meV_per_atom": -25}, "notes_on_the_results": {"notes": ["The states at the Fermi level are averaged over about 0.1 eV. Its bands overlap so little that this average may be what gives it most of them, so they and the Sommerfeld coefficient are only rough.", "Through its 6 O, Eu shares edges with 4 Eu and 2 Mo, and corners with 4 Eu (Eu–O–Eu 112 to 123°) and 2 Mo. Through its 6 O, each Mo shares edges with 6 Eu, and corners with 6 Eu.", "The relaxed crystal is itself among the listed phases, one built by analogy with a form of Ca₃MoO₆.", "Its Eu has a moment of about 6 μB, which marks it as trivalent, or nearly so. The real trivalent ion has no moment in its ground state, since its orbital moment, which is left out here, cancels its spin. r²SCAN also puts its one empty majority-spin 4f level at or just above the Fermi level, which closes any real gap or makes it far too narrow.", "The Mo ions lie on a symmetry axis and, by a rough count from the net moment, may have their d level partly filled. Uniform strains that split it led to no clearly lower state, but no run started from a Jahn–Teller distortion that alternates from ion to ion. So r²SCAN could have missed a gap that needs such a distortion, or an order of the orbitals or charges.", "It has no gap, as the valence and conduction bands overlap, by at least 0.11 eV. r²SCAN puts europium's filled 4f states too high, which often closes a gap, and then makes its magnetic order unreliable. In that functional the crystal's electrons nearly fill whole bands, so the real one may well be a semiconductor."]}, "run_times": {"relaxation_and_ground_state": ["The learned potential PET-OMat, first guess at the structure, which DFT may not use (20 atoms): 13 s on 4 vCPUs (Intel Xeon).", "r²SCAN single point (20 atoms, 32 k-points, spin-polarised): 31 s on 4 vCPUs (Intel Xeon).", "r²SCAN single point, 16 runs (spin-polarised): from 9 s (20 atoms, 108 k-points, light settings) to 55 s (20 atoms, 275 k-points) on 16 vCPUs (Intel Xeon), summing to 7.2 min.", "r²SCAN relaxation, 2 runs (20 atoms, 128 k-points, spin-polarised): 31 s (2 steps) and 61 s (8 steps) on 16 vCPUs (Intel Xeon).", "r²SCAN single point (20 atoms, 108 k-points, spin-polarised, light settings): 53 s on 16 vCPUs (Intel Xeon).", "r²SCAN single point with band energies, 3 runs (20 atoms, 275 k-points, spin-polarised): from 40 s (bands at 30 k-points) to 46 s (bands at 39 k-points) on 16 vCPUs, summing to 2.1 min.", "Together these used 3.2 vCPU-hours."]}}